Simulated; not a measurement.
{"formula": "K2NaScBr6", "space_group": "P2_1/c", "property": "electric field gradients and quadrupole couplings", "method": {"name": "r²SCAN+rVV10", "program": "dft", "known_error": "In our tests on 74 crystals, 83 quadrupole couplings of various elements lay typically 10% from the measured ones, and within 25% four times in five, though small ones can be far off."}, "notes": ["The gradients are for atoms at rest. Vzz is the tensor's principal value of largest size. A coupling is the size of eQVzz/h, for the isotope's tabulated quadrupole moment Q (Stone, IAEA, INDC(NDS)-0833, 2021). A site's number counts its element's sites in the structure's order.", "The remaining notes are on the crystal's structure and ground state.", "The gap of a halide in r²SCAN+rVV10 is typically 25 to 35% too narrow, by our tests."], "values": {"sites": {"K": {"Vzz_1e21_V_per_m2": -0.66, "asymmetry": 0.13, "isotope": "39K", "quadrupole_coupling_size_MHz": 0.969, "highest_NQR_line_MHz": 0.486}, "Na": {"Vzz_1e21_V_per_m2": 0.154, "asymmetry": 0.8, "isotope": "23Na", "quadrupole_coupling_size_MHz": 0.388, "highest_NQR_line_MHz": 0.214}, "Sc": {"Vzz_1e21_V_per_m2": 0.37, "asymmetry": 0.67, "isotope": "45Sc", "quadrupole_coupling_size_MHz": 1.96, "highest_NQR_line_MHz": 0.4}, "Br1": {"Vzz_1e21_V_per_m2": 12.2, "asymmetry": 0.1, "Vzz_axis": "towards a neighbouring Sc", "isotope": "79Br", "quadrupole_coupling_size_MHz": 91.4, "highest_NQR_line_MHz": 45.8}, "Br2": {"Vzz_1e21_V_per_m2": 13.2, "asymmetry": 0.22, "Vzz_axis": "towards a neighbouring Sc", "isotope": "79Br", "quadrupole_coupling_size_MHz": 98.7, "highest_NQR_line_MHz": 49.7}, "Br3": {"Vzz_1e21_V_per_m2": 12.6, "asymmetry": 0.25, "Vzz_axis": "towards a neighbouring Sc", "isotope": "79Br", "quadrupole_coupling_size_MHz": 94.0, "highest_NQR_line_MHz": 47.5}}}, "structure": {"cell": {"a": 7.322, "b": 7.793, "c": 12.869, "beta": 124.26}, "sites": [["K", "4e", 0.2215, 0.0816, 0.7508], ["Na", "2a", 0, 0, 0], ["Sc", "2d", 0.5, 0, 0.5], ["Br", "4e", 0.1544, 0.1822, 0.4527], ["Br", "4e", 0.2759, 0.7094, 0.4532], ["Br", "4e", 0.3578, 0.0179, 0.2607]], "relaxed_in": "r²SCAN+rVV10", "starting_structure": "a calculated one from the Open Quantum Materials Database"}, "ground_state": {"method": "r²SCAN+rVV10", "program": "dft", "energy_above_hull_meV_per_atom": 0, "magnetic_order": "none"}, "notes_on_the_results": {"notes": ["By Löwdin's projections, Br1's p orbital along the axis of Vzz holds 1.79 electrons, and the two across it 1.91 each on average; Br2's p orbital along the axis of Vzz holds 1.79 electrons, and the two across it 1.91 each on average; Br3's p orbital along the axis of Vzz holds 1.79 electrons, and the two across it 1.91 each on average. These counts move charge from anions to cations, so they compare only between sites with like neighbours, and to about 0.03 electron. In our tests an imbalance of under 0.2 electron followed the gradient poorly.", "The remaining notes are on the crystal's structure and ground state.", "An estimate puts this formula's other structure higher. It rests on a stored DFT result in the DFT code's r²SCAN, shifted by a fit to the scale of the DFT code's r²SCAN+rVV10. Only the shift depends on a structure that a learned potential relaxed."]}, "run_times": {"this_property": ["r²SCAN+rVV10 single point with electric field gradients (20 atoms, 72 k-points): 23 s on 16 vCPUs (Intel Xeon).", "r²SCAN+rVV10 single point (20 atoms, 72 k-points): 13 s on 16 vCPUs (Intel Xeon).", "Together these used 9.6 vCPU-minutes."]}}